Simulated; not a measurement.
{"formula": "Bi17W3O34", "space_group": "P1", "property": "refractive index and optical absorption", "method": {"name": "r²SCAN+U by independent particles, moved to HSE06's gap, without excitons, local fields, phonons or spin–orbit coupling", "program": "dft", "known_error": "We have no test on magnets, and in our tests on 54 other crystals with direct gaps over 1.2 eV, it missed the refractive index measured below the gap by 3% on average."}, "notes": ["In a magnet one shift for all transitions is crude, and those within an ion's own shell, which colour many such crystals, are missing. If p, d or f levels of Bi and W form a band edge, spin–orbit coupling mixes them, which can brighten a weak or forbidden transition, though not one that parity forbids, and can shrink the spread between polarisations.", "Spin–orbit coupling, which is left out, narrows the band gap by an estimated 0.13 eV, and may move the onsets by as much.", "The onsets share the error of HSE06's gap. We have no test on such magnets, and in our tests on 44 magnetic insulators of 3d metals HSE06 missed the measured gap by 0.7 eV on average.", "Coordinates of k are in the reciprocal axes of the conventional cell.", "The remaining notes are on the crystal's structure and ground state.", "With spin–orbit coupling a gap in r²SCAN+U is usually too narrow, so it needn't be nearer the real one than the gap without.", "r²SCAN+U can choose the wrong magnetic order, or give one to a crystal that really has none."], "caution": "The crystal's structure or ground state is in some doubt; see the notes after the results.", "values": {"refractive_index_at_long_wavelengths": 2.43, "electronic_permittivity": 5.89, "refractive_index_at_589_nm": 2.56, "refractive_index_at_589_nm_by_polarisation": {"at 45° from c": 2.52, "at 20° from b": 2.54, "at 26° from a": 2.61}, "birefringence_at_long_wavelengths": 0.05, "birefringence_at_589_nm": 0.092, "abbe_number": null, "onset_of_direct_absorption_at_1_per_μm_eV": 1.8, "onset_above_band_gap_eV": 0.52, "onset_of_direct_absorption_at_10_per_μm_eV": 3.61, "direct_absorption_at_589_nm_per_μm": 2.8, "efficiency_of_an_ideal_solar_cell_0.5_μm_thick_by_direct_absorption_percent": 16.1}, "structure": {"cell": {"a": 10.409, "b": 10.31, "c": 10.463, "alpha": 105.02, "beta": 107.7, "gamma": 114.88}, "sites": [["Bi", "1a", 0, 0, 0], ["Bi", "1a", 0.0461, 0.141, 0.714], ["Bi", "1a", 0.1342, 0.336, 0.4837], ["Bi", "1a", 0.1644, 0.4598, 0.1419], ["Bi", "1a", 0.2079, 0.617, 0.827], ["Bi", "1a", 0.2891, 0.9001, 0.1972], ["Bi", "1a", 0.371, 0.0763, 0.956], ["Bi", "1a", 0.4278, 0.2595, 0.6619], ["Bi", "1a", 0.4645, 0.3673, 0.3469], ["Bi", "1a", 0.5492, 0.6835, 0.7397], ["Bi", "1a", 0.6258, 0.8243, 0.465], ["Bi", "1a", 0.6573, 0.9481, 0.1341], ["Bi", "1a", 0.7312, 0.1319, 0.8724], ["Bi", "1a", 0.8122, 0.41, 0.2472], ["Bi", "1a", 0.8657, 0.5635, 0.9375], ["Bi", "1a", 0.904, 0.7059, 0.6154], ["Bi", "1a", 0.9679, 0.8967, 0.3386], ["W", "1a", 0.2954, 0.7987, 0.544], ["W", "1a", 0.5315, 0.522, 1.0191], ["W", "1a", 0.7026, 0.2084, 0.5274], ["O", "1a", 0.0822, 0.7006, 0.4701], ["O", "1a", 0.1003, 0.9672, 0.8402], ["O", "1a", 0.1146, 0.3607, 0.6817], ["O", "1a", 0.1666, 0.1443, 0.528], ["O", "1a", 0.175, 0.6055, 0.0323], ["O", "1a", 0.2936, 0.6277, 0.6265], ["O", "1a", 0.2836, 0.6579, 0.3642], ["O", "1a", 0.3398, 0.1264, 0.1717], ["O", "1a", 0.3573, 0.9253, 0.7423], ["O", "1a", 0.3305, 0.9557, 0.4864], ["O", "1a", 0.3388, 0.8797, 1.0057], ["O", "1a", 0.3678, 0.3195, 0.8491], ["O", "1a", 0.3915, 0.4145, 0.5679], ["O", "1a", 0.4364, 0.4872, 0.1331], ["O", "1a", 0.4367, 0.63, 0.9304], ["O", "1a", 0.5463, 0.2631, 0.4825], ["O", "1a", 0.548, 0.8774, 0.6318], ["O", "1a", 0.5659, 1.0162, 0.3543], ["O", "1a", 0.6301, 0.5373, 0.8571], ["O", "1a", 0.649, 0.1597, 0.1174], ["O", "1a", 0.693, 0.7099, 0.6035], ["O", "1a", 0.6626, 0.4411, 0.0758], ["O", "1a", 0.6952, 0.4846, 0.3734], ["O", "1a", 0.7074, 0.7339, 0.1529], ["O", "1a", 0.7355, 0.2789, 0.7236], ["O", "1a", 0.7292, 0.9534, 0.9632], ["O", "1a", 0.7958, 0.0852, 0.5826], ["O", "1a", 0.8468, 0.3378, 0.4933], ["O", "1a", 0.8847, 0.8859, 0.5043], ["O", "1a", 0.9221, 0.3783, 0.0868], ["O", "1a", 0.907, 0.0607, 0.2951], ["O", "1a", 0.9189, 0.6083, 0.7729], ["O", "1a", 0.9533, 0.164, 0.8886], ["O", "1a", 1.0277, 0.8249, 0.0932]], "relaxed_in": "r²SCAN+U (U = 3 eV on W)", "starting_structure": "a calculated one from the Materials Project"}, "ground_state": {"method": "r²SCAN+U", "program": "dft", "energy_above_hull_meV_per_atom": 68, "magnetic_order": "ferromagnetic", "kind_of_order_is_decided_in_this_method": false}, "notes_on_the_results": {"notes": ["Every transition is moved up by 0.41 eV, which makes the least direct gap 1.73 eV, as in HSE06. The band gap in HSE06 is 1.29 eV, and without a phonon or the flip of a spin nothing is absorbed between the two.", "The transition across r²SCAN+U's least direct gap, at the zone-boundary point k = (0, 0.5, 0), is weak: its Kane energy 2|p|²/m is 0.03 eV, as a mean over polarisations. The first transition at that point whose mean Kane energy is 1 eV or more lies 2.09 eV higher.", "Some polarisation reaches 1 per μm at 1.77 eV, and at 2.08 eV all of them do, a spread of 0.31 eV. The first polarisation lies at 39° from b and the last at 27° from c, 72° apart.", "Up to 9 eV, the mean ε₂, smoothed by 0.1 eV, has peaks of 0.65 at 2.0 eV and 7.1 at 5.4 eV.", "Light of 589 nm lies above the direct gap, so the index there is the real part of a complex one, which we haven't tested and which can change fast with the wavelength. The mean index doesn't rise from 656 nm to 486, where it is 2.60 and 2.60, so it has no Abbe number.", "Sunlight (AM1.5G) offers 36.2 mA/cm² above the band gap of 1.29 eV, of which a film 500 nm thick on a mirror, with no reflection at its front, absorbs 18.0 by direct transitions. With only the radiative loss of a perfect absorber with that gap, a film's efficiency would be 16.1%.", "The remaining notes are on the crystal's structure and ground state.", "The crystal's relaxation moved far from the starting structure.", "Started from a learned potential's guess instead, DFT relaxes the crystal into another form, with space group P1 and 16.14 Å³ per atom, which is 9 meV per atom lower.", "Another structure of this formula, one from the Materials Project in space group P1 too but with its atoms arranged differently, lies 19 meV per atom below the crystal.", "The magnetic order is undecided, since no order with opposed spins was tried.", "The ground state's band edges weren't searched for again with spin–orbit coupling, so its gap with that may be too wide.", "Where a spin is spread over several atoms, as here, the gap in r²SCAN+U was mostly from a tenth to nearly all of HSE06's in our tests."]}, "run_times": {"this_property": ["HSE06 single point with band energies (54 atoms, 8 k-points, bands at 4 k-points, spin-polarised): 3.4 min on 32 vCPUs (Intel Xeon).", "PBEsol+U single point (54 atoms, 8 k-points, spin-polarised): 20 s on 16 vCPUs (AMD EPYC).", "HSE06 single point (54 atoms, 8 k-points, spin-polarised): 69 s on 32 vCPUs (AMD EPYC).", "r²SCAN+U single point with independent-particle optics (54 atoms, 4×4×4 k-mesh, 443 bands, k·p interpolation between the k-points, spin-polarised): 12 min on 16 vCPUs (AMD EPYC).", "r²SCAN+U single point with independent-particle optics (54 atoms, 4×4×4 k-mesh, 1 k-point for the optics, 86 empty bands, spin-polarised): 8.6 min on 16 vCPUs (AMD EPYC).", "Together these used 8.0 vCPU-hours."]}}